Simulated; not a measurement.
{"formula": "Li5CuO2S", "space_group": "P4/mmm", "property": "band gap", "method": {"name": "HSE06, without phonons or spin–orbit coupling, but for the values that name the coupling", "program": "dft", "known_error": "In our tests on 80 compounds of Cu or Ag, HSE06 missed the measured gap by 0.35 eV on average, and was usually too narrow."}, "notes": ["The remaining notes are on the crystal's structure and ground state.", "r²SCAN binds monovalent Cu in oxides too weakly against divalent Cu and the metal, by about 0.1 eV for each Cu atom in our test against measurement. So it makes Cu₂O unstable against CuO and Cu, though the real one is stable."], "structure": {"cell": {"a": 3.814, "c": 7.65}, "sites": [["Li", "1a", 0, 0, 0], ["Li", "4i", 0, 0.5, 0.222], ["Cu", "1b", 0, 0, 0.5], ["O", "2g", 0, 0, 0.2648], ["S", "1c", 0.5, 0.5, 0]], "relaxed_in": "r²SCAN", "starting_structure": "a calculated one from the Materials Project"}, "values": {"band_gap_eV": 3.67, "gap_type": "indirect", "valence_top_at": "Z", "conduction_bottom_at": "X", "least_direct_gap_eV": 3.76, "least_direct_gap_at": "X", "band_gap_with_spin_orbit_eV": 3.66}, "ground_state": {"method": "r²SCAN", "program": "dft", "energy_above_hull_meV_per_atom": 64, "band_gap_eV": 2.63, "magnetic_order": "none"}, "notes_on_the_results": {"notes": ["The gap with spin–orbit coupling is HSE06's, less the 0.01 eV that the coupling takes from the gap in r²SCAN on this structure."]}, "run_times": {"this_property": ["HSE06 single point with band energies (9 atoms, 72 k-points, bands at 2 k-points): 13 s on 16 vCPUs (AMD EPYC).", "r²SCAN+SOC single point with band energies (9 atoms, 72 k-points, with a search for the band edges over many further k-points): 5 s on 16 vCPUs (Intel Xeon).", "Together these used 4.8 vCPU-minutes.", "Of these, the runs added for a study of the band edges with spin–orbit coupling (methods run: r²SCAN+SOC) used 80 vCPU-seconds.", "A calculation may also rest on runs that weren't added for it."]}}